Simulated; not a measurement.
{"formula": "Rb2PbBr4", "space_group": "Pbam", "property": "spin–orbit splittings at the band edges", "method": {"name": "r²SCAN with spin–orbit coupling", "program": "dft", "known_error": "In our tests on 11 semiconductors with no atom heavier than tellurium, r²SCAN's split-off energies were typically 5% under the measured ones (in Carrier and Wei, arXiv:cond-mat/0403409), while its gaps are usually too narrow, and its spin splittings have had only one test against measurement (Sakano et al., arXiv:1205.3005)."}, "notes": ["The bands, and so the gap, were made self-consistent with spin–orbit coupling, with no atom moved.", "The crystal has an inversion, which with time reversal keeps every level twofold, so no band's spins are split.", "The ground state's gap with the coupling is from another run, whose band edges were sought in another way.", "Coordinates of k are in the reciprocal axes of the conventional cell.", "The remaining notes are on the crystal's structure and ground state.", "Without spin–orbit coupling, the gap in r²SCAN+rVV10 of a halide of Tl or Pb is typically about 10% too narrow.", "With spin–orbit coupling a gap in r²SCAN+rVV10 is usually too narrow, so it needn't be nearer the real one than the gap without."], "values": {"r²SCAN_gap_without_the_coupling_eV": 3.21, "r²SCAN_gap_with_the_coupling_eV": 2.71, "valence_top_at": "zone-boundary point k = (0, 0, 0.5)", "conduction_bottom_at": "Γ", "valence_spin_splitting_meV": 0, "valence_spin_splitting_coefficient_α_eV_Å": 0, "conduction_spin_splitting_meV": 0, "conduction_spin_splitting_coefficient_α_eV_Å": 0}, "structure": {"cell": {"a": 8.509, "b": 13.34, "c": 4.679}, "sites": [["Rb", "4g", 0.0846, 0.3201, 0], ["Pb", "2b", 0, 0, 0.5], ["Br", "4g", 0.2224, 0.0537, 0], ["Br", "4h", 0.1355, 0.7939, 0.5]], "relaxed_in": "r²SCAN+rVV10", "starting_structure": "a calculated one from the Alexandria database"}, "ground_state": {"method": "r²SCAN+rVV10", "program": "dft", "energy_above_hull_meV_per_atom": 11, "magnetic_order": "none"}, "notes_on_the_results": {"notes": ["Without the coupling, neither edge is a threefold level that lies clear of the other bands, so no split-off energy is given."]}, "run_times": {"this_property": ["r²SCAN single point, 2 runs (14 atoms): 11 s (24 k-points) and 18 s (72 k-points) on 4 vCPUs (Intel Xeon).", "r²SCAN single point with band energies, 3 runs (14 atoms, 24 k-points): from 15 s (bands at 30 k-points) to 19 s (bands at 54 k-points) on 16 vCPUs, summing to 51 s.", "r²SCAN single point with band energies (14 atoms, 24 k-points, bands at 8 k-points): 13 s on 4 vCPUs (Intel Xeon).", "r²SCAN+SOC single point with band energies (14 atoms, 24 k-points, with a search for the band edges over many further k-points): 12 s on 16 vCPUs (Intel Xeon).", "Together these used 20 vCPU-minutes."]}}